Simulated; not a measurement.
{"material": "amorphous Zr₀.₈Sr₀.₂O₁.₈ on monolayer MoS₂", "family": "amorphous insulators on monolayer channels", "design": {"channel": "MoS2", "host": "Zr", "guest": "Sr", "share": 0.2, "nitrogen": 0}, "what": "one periodic stack of amorphous Zr₀.₈Sr₀.₂O₁.₈ and monolayer MoS₂, with two interfaces", "formula": "Mo12Sr8Zr32H8O76S24", "method": "A stack is periodic, with one perfect trigonal prismatic sheet of 12 formula units between the two faces of a film of the insulator. The film was melted and quenched alone by the learned potential PET-MAD, with every mass set to 25 u, and four hydrogens on each face, which extra anions balance (two H₂O in an oxide). Restraints kept it within 21 Å, the anions apart, and each hydrogen on an anion near its face. That potential, with D3's dispersion, laid the sheet on the film and set the stack's height. Then r²SCAN+rVV10 relaxed its atoms for up to about eight steps at Γ, and r²SCAN at one other k-point lined up the sheet and the film's middle by the potentials at their atoms. The insulator's edges are medians over 6 cells of the glass alone, which PET-MAD quenched and r²SCAN relaxed. They are from PBE0 with 1/ε∞ of exact exchange, in one snapshot of PET-MAD's zero-point and 300 K vibrations. The sheet is cut from the 2H crystal, as r²SCAN+rVV10 relaxes that. Its edges are the free sheet's in HSE06, each moved as spin–orbit coupling moves r²SCAN's. The code is our DFT code, but for the crystal, the spin–orbit shifts and the glass's ε∞, which are VASP's.", "check_against_measurements": {"summary": "This method failed its check, against 20 barriers for holes by photoemission on MoS₂ and WS₂ of one or more layers. A change of insulator was 1.31 eV off (root mean square), where 0.5 was allowed and predicting no change gives 1.28. The values were 1.0 eV off, and the worst, one each of TiO₂ and ZnO, 2.5 eV. Three changes of channel on silica were 0.95 eV off, against 0.57. Six conduction edges by internal photoemission were from 0.4 eV too low to 1.4 eV too high. These figures are from before hydrogen was tethered to the anions in the melt. The channel's gap, which the barrier for electrons subtracts, is unchecked, as are the density, the permittivity and the bonds.", "properties": {}}, "caveats": ["The barriers rest on the dipoles of the film's faces, which the potential and the assumed amount of hydrogen set, and the standard errors leave that out. The potential feels no long-range field, and nothing keeps a film unpolarised. So a stack's barriers are for the film's middle, between faces whose own can differ by 2 eV. An insulator that is grown on a sheet may meet it quite differently, and its screening of the sheet's gap isn't included.", "A stack has a gap if r²SCAN gives it over 0.3 eV at its one k-point. The others are averaged in, and the mean is unsound if they are the majority.", "By our own rule, a cell is partly crystallised if its cations' strongest Bragg peak is over half a perfect crystal's. Glassy ones have 0.15 to 0.4 of it, and some lie between.", "The hybrid's gaps of these glasses can miss those of real films by about 2 eV either way. Silica's is 9.9 eV against a measured 8.9 (Afanas'ev and Stesmans, 2000).", "The quick quench leaves defects in some films, such as molecules of water, or silicon with under four anions."], "against_photoemission": "This very pair wasn't compared. In the check's ZrO₂ on monolayer MoS₂, the barrier for holes is 1.51 eV below one group's measured value. In the check's ZrO₂ on multilayer MoS₂, the barrier for holes is 0.23 eV above one group's measured value. Those two groups' measurements conflict by about 1.7 eV, once the calculated change with thickness is allowed for. This design may miss by another amount.", "this_stack": {"electron_barrier_ev": 2.743, "hole_barrier_ev": 0.995, "r2scan_gap_at_one_k_point_ev": 1.768}, "mean_of_all_stacks": {"electron_barrier_ev": 2.738, "hole_barrier_ev": 1.001, "percent_with_a_gap": 100.0}, "partly_crystallised": false, "strongest_bragg_peak_of_the_cations": 0.324, "closest_pair_across_without_hydrogen": {"atoms": "S–O", "angstrom": 2.97}, "hydrogens_on_no_anion": 0, "oxygens_with_two_or_more_hydrogens": 1, "quench_ps": 14.4, "structure_from_learned_potential": {"lattice_angstrom": [[11.0, 0.0, 0.0], [-5.5, 9.526, 0.0], [0.0, 0.0, 26.51]], "sites_fractional": [["Mo", 0.1683, 0.6663, 0.0555], ["S", 0.834, 0.3328, 0.9966], ["S", 0.8324, 0.3329, 0.113], ["Mo", 0.3351, 0.0008, 0.0557], ["S", 0.0012, 0.6664, 0.997], ["S", 0.0006, 0.6658, 0.1141], ["Mo", 0.1682, 0.1668, 0.0557], ["S", 0.8343, 0.8335, 0.997], ["S", 0.8333, 0.8322, 0.1145], ["Mo", 0.3349, 0.5004, 0.0548], ["S", 0.9992, 0.1651, 0.9984], ["S", 0.0012, 0.1675, 0.1143], ["Mo", 0.5027, 0.8337, 0.056], ["S", 0.1676, 0.5001, 0.9965], ["S", 0.17, 0.5008, 0.1136], ["Mo", 0.5013, 0.3337, 0.055], ["S", 0.1673, 0.9995, 0.9971], ["S", 0.1676, 0.0002, 0.1143], ["Mo", 0.6675, 0.6667, 0.0553], ["S", 0.334, 0.3332, 0.9965], ["S", 0.3354, 0.3348, 0.1137], ["Mo", 0.8326, 0.9983, 0.0561], ["S", 0.5017, 0.668, 0.9966], ["S", 0.5007, 0.6658, 0.114], ["Mo", 0.6665, 0.1651, 0.0552], ["S", 0.3374, 0.8345, 0.998], ["S", 0.3348, 0.8337, 0.1143], ["Mo", 0.8331, 0.4999, 0.055], ["S", 0.501, 0.1666, 0.9966], ["S", 0.5014, 0.168, 0.1139], ["Mo", 0.0001, 0.8328, 0.0556], ["S", 0.6673, 0.5005, 0.9963], ["S", 0.6669, 0.4999, 0.1138], ["Mo", 0.0015, 0.3341, 0.0554], ["S", 0.6677, 0.9992, 0.997], ["S", 0.6674, 0.0005, 0.1146], ["O", 0.9999, 0.4509, 0.8433], ["O", 0.9703, 0.145, 0.3472], ["O", 0.415, 0.8653, 0.3767], ["O", 0.4801, 0.4602, 0.2728], ["O", 0.4253, 0.6858, 0.3004], ["Sr", 0.3848, 0.2144, 0.5296], ["Zr", 0.8602, 0.2252, 0.3912], ["O", 0.9005, 0.3095, 0.6451], ["O", 0.1112, 0.2821, 0.789], ["O", 0.1846, 0.9644, 0.3904], ["O", 0.4628, 0.1253, 0.4498], ["O", 0.1328, 0.1675, 0.5516], ["O", 0.8834, 0.9529, 0.6445], ["Zr", 0.8011, 0.4732, 0.4862], ["O", 0.6064, 0.9946, 0.6531], ["Zr", 0.0062, 0.7559, 0.3716], ["O", 0.1535, 0.284, 0.6408], ["Zr", 0.6791, 0.6351, 0.4137], ["Zr", 0.5885, 0.8892, 0.4157], ["Zr", 0.9661, 0.8459, 0.5071], ["O", 0.6603, 0.4324, 0.7314], ["O", 0.5589, 0.28, 0.3449], ["O", 0.5133, 0.4935, 0.3715], ["O", 0.7537, 0.8963, 0.2564], ["O", 0.6034, 0.2544, 0.618], ["Zr", 0.4404, 0.0458, 0.6358], ["O", 0.7364, 0.8976, 0.8592], ["O", 0.6477, 0.721, 0.6087], ["Zr", 0.957, 0.48, 0.2782], ["O", 0.0798, 0.6775, 0.3131], ["O", 0.7037, 0.038, 0.3605], ["Zr", 0.5908, 0.0668, 0.5135], ["O", 0.7383, 0.0675, 0.4572], ["Sr", 0.4972, 0.5578, 0.7671], ["O", 0.9096, 0.7544, 0.6872], ["O", 0.4559, 0.8859, 0.4712], ["Sr", 0.5048, 0.3847, 0.652], ["O", 0.5628, 0.8607, 0.5532], ["Sr", 0.1351, 0.5003, 0.4584], ["O", 0.2806, 0.8626, 0.6515], ["O", 0.7935, 0.663, 0.5344], ["Zr", 0.863, 0.5699, 0.7219], ["O", 0.8752, 0.3925, 0.4364], ["O", 0.1763, 0.4848, 0.2892], ["O", 0.7933, 0.6138, 0.351], ["O", 0.8092, 0.044, 0.7385], ["O", 0.3215, 0.1017, 0.7973], ["O", 0.8872, 0.6952, 0.4415], ["O", 0.1995, 0.6965, 0.8047], ["Zr", 0.3444, 0.4533, 0.3233], ["O", 0.4805, 0.8686, 0.7658], ["O", 0.8586, 0.9441, 0.5437], ["Zr", 0.8416, 0.8126, 0.8346], ["O", 0.9612, 0.9075, 0.3505], ["Zr", 0.0984, 0.4257, 0.6764], ["O", 0.2759, 0.2598, 0.3513], ["Zr", 0.6384, 0.454, 0.3062], ["O", 0.2071, 0.7763, 0.8937], ["Sr", 0.2488, 0.8681, 0.7416], ["O", 0.9427, 0.678, 0.7861], ["O", 0.5499, 0.4042, 0.8266], ["O", 0.0771, 0.1901, 0.8861], ["Zr", 0.1766, 0.5, 0.7962], ["Zr", 0.0289, 0.6455, 0.85], ["Zr", 0.7212, 0.9526, 0.6032], ["O", 0.0089, 0.4269, 0.2136], ["O", 0.3216, 0.5911, 0.5268], ["O", 0.6748, 0.7932, 0.3719], ["Zr", 0.5214, 0.251, 0.7733], ["Zr", 0.5266, 0.6633, 0.5378], ["Zr", 0.2164, 0.3987, 0.5716], ["O", 0.9347, 0.5151, 0.5421], ["O", 0.4272, 0.0165, 0.5578], ["O", 0.428, 0.4494, 0.567], ["Sr", 0.4342, 0.8017, 0.8544], ["O", 0.4784, 0.1067, 0.7118], ["Zr", 0.4514, 0.2842, 0.4058], ["Zr", 0.8008, 0.3551, 0.5955], ["O", 0.3792, 0.3106, 0.7349], ["Zr", 0.8151, 0.9529, 0.3257], ["Zr", 0.2657, 0.6872, 0.3439], ["O", 0.6584, 0.1785, 0.7889], ["O", 0.8003, 0.5298, 0.6336], ["O", 0.3138, 0.1403, 0.6223], ["O", 0.2611, 0.513, 0.7263], ["O", 0.187, 0.5352, 0.6162], ["O", 0.0337, 0.8661, 0.5848], ["O", 0.7822, 0.4703, 0.2575], ["O", 0.2739, 0.2189, 0.4466], ["Zr", 0.1969, 0.1671, 0.7663], ["O", 0.1079, 0.0494, 0.7038], ["O", 0.909, 0.7195, 0.8827], ["Zr", 0.3, 0.916, 0.4378], ["O", 0.0229, 0.2404, 0.4348], ["Sr", 0.2115, 0.7478, 0.5719], ["O", 0.1529, 0.7105, 0.4075], ["O", 0.9837, 0.9956, 0.4579], ["Zr", 0.6191, 0.0328, 0.7334], ["O", 0.7415, 0.7531, 0.7655], ["O", 0.597, 0.7203, 0.4643], ["Sr", 0.8751, 0.1595, 0.8273], ["Zr", 0.1114, 0.078, 0.6229], ["Zr", 0.9445, 0.1349, 0.5061], ["O", 0.272, 0.5389, 0.3814], ["O", 0.1617, 0.865, 0.495], ["O", 0.9936, 0.9772, 0.7941], ["O", 0.0479, 0.3379, 0.5285], ["O", 0.0051, 0.5084, 0.7216], ["O", 0.674, 0.2892, 0.5212], ["Zr", 0.8887, 0.918, 0.7244], ["Zr", 0.1075, 0.1135, 0.3959], ["O", 0.6074, 0.4443, 0.4524], ["O", 0.8889, 0.3484, 0.3332], ["Zr", 0.8361, 0.7241, 0.6123], ["O", 0.3499, 0.5613, 0.833], ["O", 0.7743, 0.1303, 0.5581], ["H", 0.9481, 0.3995, 0.1846], ["H", 0.5201, 0.7492, 0.2899], ["H", 0.1916, 0.494, 0.253], ["H", 0.7499, 0.8843, 0.2206], ["H", 0.0751, 0.1799, 0.9225], ["H", 0.1584, 0.28, 0.8788], ["H", 0.5083, 0.3845, 0.8596], ["H", 0.1916, 0.815, 0.9239]]}, "structure_after_r2scan": {"lattice_angstrom": [[11.0, 0.0, 0.0], [-5.5, 9.526, 0.0], [0.0, 0.0, 26.51]], "sites_fractional": [["Mo", 0.1999, 0.6784, 0.0387], ["S", 0.8659, 0.3448, 0.9799], ["S", 0.867, 0.3459, 0.0975], ["Mo", 0.3671, 0.0125, 0.0386], ["S", 0.0316, 0.6763, 0.9804], ["S", 0.0332, 0.6786, 0.0977], ["Mo", 0.2005, 0.1794, 0.0386], ["S", 0.8671, 0.8473, 0.9798], ["S", 0.8665, 0.8449, 0.0977], ["Mo", 0.3667, 0.5126, 0.0382], ["S", 0.0323, 0.1784, 0.9802], ["S", 0.0345, 0.18, 0.0977], ["Mo", 0.5346, 0.8461, 0.0393], ["S", 0.1998, 0.5125, 0.9792], ["S", 0.2009, 0.5125, 0.0975], ["Mo", 0.5336, 0.3459, 0.0384], ["S", 0.2, 0.0126, 0.9799], ["S", 0.2001, 0.0123, 0.0973], ["Mo", 0.7006, 0.6792, 0.0383], ["S", 0.367, 0.346, 0.9792], ["S", 0.367, 0.3462, 0.0972], ["Mo", 0.8663, 0.0122, 0.0392], ["S", 0.534, 0.6802, 0.9793], ["S", 0.5337, 0.6781, 0.0974], ["Mo", 0.6996, 0.1785, 0.0393], ["S", 0.3688, 0.8456, 0.9803], ["S", 0.3667, 0.8456, 0.0977], ["Mo", 0.8658, 0.5119, 0.0389], ["S", 0.5341, 0.1788, 0.9796], ["S", 0.5327, 0.1793, 0.0977], ["Mo", 0.0328, 0.845, 0.0386], ["S", 0.7005, 0.5125, 0.9793], ["S", 0.6994, 0.5124, 0.0975], ["Mo", 0.034, 0.3464, 0.0386], ["S", 0.7003, 0.0129, 0.9804], ["S", 0.7003, 0.0123, 0.0985], ["O", 0.9853, 0.457, 0.8451], ["O", 0.9634, 0.1375, 0.3534], ["O", 0.4054, 0.8552, 0.3829], ["O", 0.4696, 0.4485, 0.2787], ["O", 0.4161, 0.6748, 0.3073], ["Sr", 0.3745, 0.2094, 0.5348], ["Zr", 0.8533, 0.2192, 0.3972], ["O", 0.8892, 0.2942, 0.6536], ["O", 0.0743, 0.2873, 0.7666], ["O", 0.1762, 0.9547, 0.3973], ["O", 0.4528, 0.1171, 0.4556], ["O", 0.1198, 0.1543, 0.5589], ["O", 0.8761, 0.9499, 0.651], ["Zr", 0.7927, 0.4649, 0.4929], ["O", 0.59, 0.9847, 0.658], ["Zr", 0.9972, 0.7471, 0.3782], ["O", 0.1475, 0.269, 0.6491], ["Zr", 0.6683, 0.6258, 0.4203], ["Zr", 0.5801, 0.8818, 0.4216], ["Zr", 0.9572, 0.8363, 0.5136], ["O", 0.6483, 0.427, 0.737], ["O", 0.5541, 0.2743, 0.351], ["O", 0.504, 0.4856, 0.3769], ["O", 0.7387, 0.8839, 0.2635], ["O", 0.6004, 0.253, 0.6256], ["Zr", 0.4299, 0.0399, 0.6397], ["O", 0.7375, 0.9319, 0.8724], ["O", 0.6359, 0.715, 0.6133], ["Zr", 0.9508, 0.4731, 0.2828], ["O", 0.0703, 0.6676, 0.3191], ["O", 0.6964, 0.0311, 0.3667], ["Zr", 0.5833, 0.0601, 0.5192], ["O", 0.7309, 0.0593, 0.4637], ["Sr", 0.4863, 0.559, 0.7736], ["O", 0.856, 0.7333, 0.6952], ["O", 0.4489, 0.8798, 0.4769], ["Sr", 0.486, 0.3742, 0.6582], ["O", 0.5557, 0.8575, 0.5585], ["Sr", 0.1248, 0.4902, 0.4655], ["O", 0.2662, 0.8604, 0.6567], ["O", 0.786, 0.65, 0.5407], ["Zr", 0.8502, 0.5539, 0.7231], ["O", 0.8662, 0.3847, 0.4421], ["O", 0.1683, 0.4763, 0.2936], ["O", 0.7842, 0.6069, 0.3576], ["O", 0.7885, 0.0326, 0.7421], ["O", 0.3037, 0.1011, 0.8024], ["O", 0.8774, 0.6882, 0.4478], ["O", 0.1916, 0.6987, 0.8073], ["Zr", 0.3337, 0.4419, 0.329], ["O", 0.4675, 0.8656, 0.7714], ["O", 0.8472, 0.9313, 0.55], ["Zr", 0.8272, 0.8354, 0.8452], ["O", 0.9541, 0.9, 0.3569], ["Zr", 0.0835, 0.3958, 0.6893], ["O", 0.268, 0.2485, 0.3568], ["Zr", 0.6307, 0.4476, 0.3124], ["O", 0.1942, 0.8115, 0.8876], ["Sr", 0.2304, 0.8731, 0.7456], ["O", 0.9471, 0.6888, 0.7828], ["O", 0.5326, 0.3962, 0.8328], ["O", 0.1413, 0.2453, 0.8634], ["Zr", 0.1629, 0.5065, 0.7962], ["Zr", 0.0134, 0.6528, 0.8487], ["Zr", 0.7113, 0.9454, 0.6098], ["O", 0.0076, 0.4363, 0.2149], ["O", 0.3049, 0.5855, 0.5358], ["O", 0.6692, 0.7872, 0.3787], ["Zr", 0.5037, 0.2453, 0.7787], ["Zr", 0.5096, 0.6564, 0.5441], ["Zr", 0.2021, 0.3895, 0.5805], ["O", 0.9298, 0.5051, 0.5476], ["O", 0.4204, 0.0146, 0.5627], ["O", 0.4146, 0.443, 0.5737], ["Sr", 0.4116, 0.801, 0.8571], ["O", 0.462, 0.1028, 0.7166], ["Zr", 0.4437, 0.2755, 0.4116], ["Zr", 0.7968, 0.3429, 0.6018], ["O", 0.3629, 0.3106, 0.7411], ["Zr", 0.8089, 0.9461, 0.332], ["Zr", 0.2559, 0.6769, 0.3504], ["O", 0.6444, 0.1758, 0.7928], ["O", 0.8144, 0.5291, 0.6405], ["O", 0.3067, 0.1358, 0.6278], ["O", 0.2639, 0.5316, 0.7302], ["O", 0.1672, 0.5128, 0.6266], ["O", 0.0214, 0.8543, 0.5926], ["O", 0.7749, 0.463, 0.2637], ["O", 0.2667, 0.2146, 0.4522], ["Zr", 0.1789, 0.17, 0.7719], ["O", 0.0959, 0.0319, 0.7131], ["O", 0.8912, 0.7206, 0.8841], ["Zr", 0.2905, 0.9056, 0.445], ["O", 0.0136, 0.2316, 0.4414], ["Sr", 0.1837, 0.7222, 0.582], ["O", 0.1434, 0.7003, 0.4139], ["O", 0.9777, 0.9877, 0.4649], ["Zr", 0.6024, 0.0274, 0.7373], ["O", 0.7256, 0.7624, 0.7803], ["O", 0.5808, 0.7077, 0.4701], ["Sr", 0.8623, 0.179, 0.8253], ["Zr", 0.1023, 0.0672, 0.6295], ["Zr", 0.9346, 0.1245, 0.5124], ["O", 0.2589, 0.5261, 0.3872], ["O", 0.1515, 0.854, 0.5022], ["O", 0.9784, 0.9926, 0.8031], ["O", 0.0363, 0.3262, 0.5357], ["O", 0.9947, 0.4934, 0.7306], ["O", 0.667, 0.2821, 0.5279], ["Zr", 0.8748, 0.9118, 0.732], ["Zr", 0.0998, 0.1056, 0.4024], ["O", 0.5986, 0.4349, 0.4583], ["O", 0.8862, 0.3418, 0.3381], ["Zr", 0.8236, 0.7161, 0.6179], ["O", 0.3267, 0.5496, 0.8384], ["O", 0.7673, 0.1238, 0.5652], ["H", 0.9506, 0.4172, 0.1852], ["H", 0.5117, 0.7385, 0.2977], ["H", 0.1892, 0.4926, 0.2579], ["H", 0.7397, 0.8924, 0.2276], ["H", 0.1266, 0.1958, 0.895], ["H", 0.2111, 0.3425, 0.8711], ["H", 0.4897, 0.3766, 0.8656], ["H", 0.1789, 0.8742, 0.9084]]}, "definitions": "The barrier for holes is the channel's valence edge less the insulator's, and that for electrons is the insulator's conduction edge less the channel's. By our own rule, the glass's valence edge passes over one filled level for every 20 anions, which in oxides usually puts it 0.2 to 0.7 eV under the highest, and with nitrogen can put it further. Its conduction edge passes over up to as many empty levels that are spread over fewer than ten atoms.", "run_times": ["r²SCAN and HSE06 on the channel in our DFT code, 2 runs (3 to 12 atoms): 8 to 30 s each on 16 vCPUs (AMD EPYC, Intel Xeon).", "melt, quench and vibrations of the glass with PET-MAD, 6 runs (98 atoms): 1,783 to 4,442 s each on 4 vCPUs (AMD EPYC).", "r²SCAN relaxation of the glass in our DFT code, 6 runs (98 atoms): 86 to 854 s each on 16 vCPUs (AMD EPYC).", "levels of the glass in our DFT code, once with HSE06 and twice with dielectric-dependent PBE0, 6 runs (98 atoms): 192 to 297 s each on 16 vCPUs (AMD EPYC, Intel Xeon).", "melt and quench of the film with PET-MAD, 16 runs (124 atoms): 1,060 to 4,736 s each on 4 vCPUs (AMD EPYC, Intel Xeon).", "relaxation of the sheet on the film with PET-MAD and D3, 16 runs (160 atoms): 455 to 1,430 s each on 4 vCPUs (AMD EPYC, Intel Xeon).", "r²SCAN+rVV10 relaxation of the stack in our DFT code, 16 runs (160 atoms): 55 to 274 s each on 16 vCPUs (AMD EPYC, Intel Xeon)."]}